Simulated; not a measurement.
{"reaction": "[MoO₄]²⁻ + C₆H₈O₇ ⇌ [MoO₂(C₆H₅O₇)(OH)]²⁻ + H₂O", "what": "Exchange of hydroxide, oxide or water for C₆H₈O₇, to give Mo(VI) with 1 × citrate, at a net charge of −2", "ligand": {"name": "citrate", "as_a_neutral_molecule": "C₆H₈O₇", "SMILES_without_its_movable_protons,_and_with_its_donors_numbered": "[O-:1]C(CC([O-:4])=[O:5])(CC([O-:6])=[O:7])C([O-:2])=[O:3]"}, "about": "An equilibrium in water at 25 °C and infinite dilution, of the sort that decides what wet etches, cleans and polishes dissolve and keep in solution. A complex here has one central atom, and is given in its lowest form found, with whatever number of bound waters that has. Ions and ligands are crossed to fill series, so many of these species would really precipitate, polymerise or react further, or form too slowly to be seen, and none of that is considered.", "series": ["Exchange of hydroxide, oxide or water for C₆H₈O₇, to give M(VI) with 1 × citrate, at a net charge of −2", "Exchange of hydroxide, oxide or water for L, with a charge of 0, to give Mo(VI) with 1 × L, at a net charge of −2", "Exchange of hydroxide, oxide or water for C₆H₈O₇, to give Mo(VI) with n × citrate, at a net charge of −2", "Exchange of hydroxide, oxide or water for C₆H₈O₇, to give Mo(VI) with 1 × citrate, at a net charge of q"], "method": {"solvent": "There are two models of the water, both inside a continuum. The fuller one gives each solute 12 explicit outer waters, beyond any that are bound to its centre. The other has no outer waters. The continuum has no hydrogen bonds, and hydrates small or highly charged ions too weakly, so without outer waters a reaction that neutralises charge is often too favourable by many powers of ten.", "structures": "The learned potential OrbMol-v2, with a cheap continuum and corrections from DFT, searched the number of bound waters, the donors, the protons' places, the shape and the conformation. The lowest forms were then relaxed in B3LYP-D4 by PySCF, in C-PCM water with SMD's radii, with def2-SVP on H to F, def2-TZVP on heavier atoms (less the main groups' f functions), and diffuse functions on N, chalcogens and halogens. They were ranked by their free energy in ωB97M-V, the main method, less 8 kJ/mol for each bound water, which is our estimate of its gain from outer waters. The lowest was given outer waters, as were any close second and any likely form with one or two more bound waters, which may last only among outer ones. The lowest of those was then taken, by that method and the potential's vibrations, or by DFT's own where those were in doubt. It's used in every method. The model with no outer waters uses the form from which that cluster was begun, which needn't be its own lowest. Except under its clusters, a species is described below as it is with no outer waters.", "outer_waters": "The learned potential searched about 250 arrangements of the outer waters on that form, and B3LYP-D4 relaxed the whole of the likeliest cluster in which the solute keeps its protons and ligands. Its vibrations are from one-sided differences of DFT's forces, less the potential's estimate of their anharmonic error. A solute X has the chemical potential of X(H₂O)₁₂, less that of (H₂O)₁₂ at a twelfth of the liquid's concentration. One minimum so stands for the liquid's many arrangements. Bound waters may come off as it relaxes, which leaves more than 12 outer ones, and those further ones are subtracted at water's own chemical potential. The solute's conformation isn't searched again among the waters, so it may keep an inner hydrogen bond that they would really open. A free ligand, or an ion with only water's ligands, usually has the mean of two or three independent searches. Any CCSD(T) value with outer waters is ωB97M-V's, plus what CCSD(T) changes in the reaction without them, in which each proton is for this counted as H₃O⁺ less H₂O. There is none if a species has another form among the waters.", "free_energies": "All methods share the terms for nuclear motion: a rigid rotor with B3LYP-D4's unscaled harmonic vibrations, from differences of its forces, with Grimme's free-rotor entropy for modes under about 100 cm⁻¹. Small imaginary wavenumbers, which waters' nearly free turns often give, count as real. The terms include the spin's multiplicity and the symmetry number, which for a complex and its clusters is that of its donors on the nearest ideal polyhedron, halved if it's chiral and its ligand isn't. A linear complex has the whole molecule's, if that is larger. Other forms, conformers and orbital degeneracy aren't counted. Solutes are at 1 mol/L, and water is the pure liquid.", "stand_ins": "So it searched again, with a closed-shell element standing in for the centre, for the forms and outer waters of [MoO₄]²⁻, and for the forms and outer waters of [MoO₂(C₆H₅O₇)(OH)]²⁻. DFT relaxed both results with the real element, and the second was taken if it was clearly lower or a new form.", "open_forms": "Where one of the free ligand's lowest forms was closed by a hydrogen bond from an acidic OH, its open conformers were searched too, and the lowest was also given outer waters, unless it lay far higher.", "energies": "Final energies are single points by PySCF, in the def2-TZVPD basis with density fitting, in SMD's continuum of water at 25 °C, with SMD18's radii for Br and I and at least 2 Å for each metal. Elements past Kr have def2's scalar-relativistic core potentials, and there is no other relativity, no spin–orbit coupling and no counterpoise correction. The second continuum is C-PCM, with 1.2 times the van der Waals radii (1.32 Å for H, and at least 2.4 Å for metals) and no surface tensions. The values in a vacuum are on the same structures. There most ions with two or more negative charges don't bind their last electrons, which only the basis holds in.", "water": "With outer waters, a water molecule's chemical potential is the step from (H₂O)₁₂ to (H₂O)₁₃, by the means of about 16 searches of each. Without them, it's that of one molecule in the continuum, at 55.34 mol/L.", "properties": "Charges, spins and Wiberg's bond orders are of ωB97M-V's orbitals in SMD, in intrinsic atomic orbitals that are built on the free atoms' Hartree–Fock orbitals. The frontier levels are that calculation's too, where the lowest empty one is often a diffuse state, and the dipole is about the centre of mass.", "tests": "Of 464 species that were searched again with twice the starts, 13 came out over 14 kJ/mol lower with outer waters, which is 2.5 powers of ten in a constant, and 13 as much higher. The largest fall was 25 kJ/mol. Of 925 searches of outer waters on ions that had several, 1 ended over 25 kJ/mol above their middle one, or the lower of two. Such a stray is left out, but wouldn't be noticed in a complex with a ligand, which nearly always has only one. In 189 reactions with no outer waters, ωB97M-V/def2-QZVPPD was 2.9 kJ/mol from the main method on average (4.2% of their free energies' mean size). In 189 reactions with no outer waters, ωB97M-V by Psi4 was 0.9 kJ/mol from the main method on average (1.3% of their free energies' mean size).", "runs": "The runs below include those on rival forms, whose warnings needn't apply to the forms that are used."}, "results": [{"model": "with 12 outer waters", "equation": "[MoO₄]²⁻ + C₆H₈O₇ ⇌ [MoO₂(C₆H₅O₇)(OH)]²⁻ + H₂O", "known_error": "We found too few measured constants of this sort to check it. As a rough guide, this is the check of our binding constants. Against 553 binding constants that were measured, or follow from measured constants, ωB97M-V's values with 12 outer waters were 2.5 powers of ten off on average (50% of their mean size), with a mean error of +1.8.", "scatter": "Independent searches of one solute's outer waters scatter by about 6 kJ/mol, which here is a standard deviation of about 1.3 in the value.", "log₁₀ K of exchange": {"ωB97M-V": 7.0, "PBE0-D3(BJ)": 4.6, "r²SCAN-D4": 4.8}, "agreement": "The 3 methods agree in sign, and span 2.4, or 34% of ωB97M-V's value. They share the structures and the model of the water, whose errors aren't in that spread."}, {"model": "with no outer waters", "equation": "[MoO₄]²⁻ + C₆H₈O₇ ⇌ [MoO₂(C₆H₅O₇)(OH)]²⁻ + H₂O", "known_error": "We found too few measured constants of this sort to check it. As a rough guide, this is the check of our binding constants. Against 553 binding constants that were measured, or follow from measured constants, ωB97M-V's values with no outer waters were 9.3 powers of ten off on average (185% of their mean size), with a mean error of +9.3.", "log₁₀ K of exchange": {"ωB97M-V": 14.1, "PBE0-D3(BJ)": 14.2, "r²SCAN-D4": 15.5, "LC-ωPBE-D3(BJ)": 15.6}, "agreement": "The 4 methods agree in sign, and span 1.5, or 11% of ωB97M-V's value. They share the structures and the model of the water, whose errors aren't in that spread.", "in_another_continuum": {"ωB97M-V in C-PCM": 20.1}}], "free_energy's_parts_kJ_per_mol": {"ωB97M-V energy in a vacuum": -389.1, "ωB97M-V SMD solvation": 294.2, "B3LYP-D4 nuclear motion, with spin and symmetry": 14.5, "total with no outer waters": -80.4, "ωB97M-V change to the model with outer waters": 40.4, "total with 12 outer waters": -40.0}, "species": [{"species": "[MoO₄]²⁻", "spin": "singlet", "coordination_number": 4, "shape": "tetrahedral", "bonds_to_the_centre": [{"donor": "O", "B3LYP-D4_lengths_Å": [1.773, 1.773, 1.773, 1.774], "ωB97M-V_bond_orders": [1.31, 1.31, 1.31, 1.31]}], "ωB97M-V_charges_e": {"Mo": 1.81, "O, on average": -0.95}, "ωB97M-V_levels_eV": {"highest filled": -9.638, "lowest empty": 1.028}, "ωB97M-V_dipole_D": 0.01, "ωB97M-V_SMD_solvation_energy_kJ_per_mol": -935.3, "B3LYP-D4_zero_point_energy_kJ_per_mol": 28.4, "B3LYP-D4_symmetric_stretch_of_the_bonds_to_the_centre_cm⁻¹": 895, "symmetry_number": 12, "searched": {"relaxations by the learned potential": 528, "constitutions ranked by DFT": 19, "forms that DFT began to relax": 13}, "its_clusters_with_outer_waters": [{"hydrogen_bonds_given_to_the_outer_waters": 0, "hydrogen_bonds_taken_from_them": 9, "ωB97M-V_charge_on_them_e": -0.6, "B3LYP-D4_bonds_to_the_centre_Å": {"O": [1.754, 1.773, 1.779, 1.782]}, "ωB97M-V_chemical_potential_less_that_with_no_outer_waters_kJ_per_mol": -24.2}, {"hydrogen_bonds_given_to_the_outer_waters": 0, "hydrogen_bonds_taken_from_them": 8, "ωB97M-V_charge_on_them_e": -0.53, "B3LYP-D4_bonds_to_the_centre_Å": {"O": [1.768, 1.772, 1.774, 1.775]}, "ωB97M-V_chemical_potential_less_that_with_no_outer_waters_kJ_per_mol": -25.8}, {"hydrogen_bonds_given_to_the_outer_waters": 0, "hydrogen_bonds_taken_from_them": 9, "ωB97M-V_charge_on_them_e": -0.59, "B3LYP-D4_bonds_to_the_centre_Å": {"O": [1.753, 1.766, 1.784, 1.785]}, "ωB97M-V_chemical_potential_less_that_with_no_outer_waters_kJ_per_mol": -27.0}]}, {"species": "C₆H₈O₇", "spin": "singlet", "the_ligands'_movable_protons_are_on": {"alcohol O": 1, "carboxyl O (like atom 4)": 2, "carboxyl O (like atom 2)": 1}, "most_positive_proton": {"on": "O", "ωB97M-V_charge_e": 0.437, "B3LYP-D4_bond_length_Å": 0.977}, "ωB97M-V_most_negative_donor's_charge_e": -0.63, "ωB97M-V_levels_eV": {"highest filled": -10.718, "lowest empty": 0.805}, "ωB97M-V_dipole_D": 6.27, "ωB97M-V_SMD_solvation_energy_kJ_per_mol": -93.7, "B3LYP-D4_zero_point_energy_kJ_per_mol": 398.0, "symmetry_number": 1, "searched": {"relaxations by the learned potential": 528, "constitutions ranked by DFT": 5, "forms that DFT began to relax": 12}, "other_forms": [{"form": "C₆H₈O₇", "spin": "singlet", "the_ligands'_movable_protons_are_on": {"alcohol O": 1, "carboxyl O (like atom 4)": 2, "carboxyl O (like atom 2)": 1}, "conformation": "closed by a hydrogen bond from an acidic OH to another of its oxygens", "free_energy_above_it_with_no_outer_waters_kJ_per_mol": {"ωB97M-V": 4.2, "PBE0-D3(BJ)": 1.1, "r²SCAN-D4": 2.1, "LC-ωPBE-D3(BJ)": 2.2}}], "forms_compared_with_outer_waters": {"about": "Each is from its own search, and as DFT left it. Their free energies are by ωB97M-V and the learned potential's vibrations, and are unsure by about 10 kJ/mol. ", "forms": [{"form": "C₆H₈O₇", "spin": "singlet", "the_ligands'_movable_protons_are_on": {"alcohol O": 1, "carboxyl O (like atom 4)": 2, "carboxyl O (like atom 2)": 1}, "free_energy_kJ_per_mol": 0}, {"form": "C₆H₈O₇", "spin": "singlet", "the_ligands'_movable_protons_are_on": {"alcohol O": 1, "carboxyl O (like atom 4)": 2, "carboxyl O (like atom 2)": 1}, "conformation": "closed by a hydrogen bond from an acidic OH to another of its oxygens", "free_energy_kJ_per_mol": 3}]}, "its_clusters_with_outer_waters": [{"hydrogen_bonds_given_to_the_outer_waters": 3, "hydrogen_bonds_taken_from_them": 6, "ωB97M-V_charge_on_them_e": 0.13, "ωB97M-V_chemical_potential_less_that_with_no_outer_waters_kJ_per_mol": -11.0}, {"hydrogen_bonds_given_to_the_outer_waters": 3, "hydrogen_bonds_taken_from_them": 5, "ωB97M-V_charge_on_them_e": 0.15, "ωB97M-V_chemical_potential_less_that_with_no_outer_waters_kJ_per_mol": -15.3}, {"hydrogen_bonds_given_to_the_outer_waters": 3, "hydrogen_bonds_taken_from_them": 6, "ωB97M-V_charge_on_them_e": 0.14, "ωB97M-V_chemical_potential_less_that_with_no_outer_waters_kJ_per_mol": -0.6}]}, {"species": "[MoO₂(C₆H₅O₇)(OH)]²⁻", "spin": "singlet", "coordination_number": 6, "shape": "distorted octahedral", "opposite_each_other": ["O and carboxyl O (like atom 2) of C₆H₅O₇", "O and carboxyl O (like atom 4) of C₆H₅O₇"], "bonds_to_the_centre": [{"donor": "alcohol O of C₆H₅O₇", "B3LYP-D4_lengths_Å": [1.946], "ωB97M-V_bond_orders": [0.69]}, {"donor": "carboxyl O (like atom 4) of C₆H₅O₇", "B3LYP-D4_lengths_Å": [2.256], "ωB97M-V_bond_orders": [0.25]}, {"donor": "carboxyl O (like atom 2) of C₆H₅O₇", "B3LYP-D4_lengths_Å": [2.311], "ωB97M-V_bond_orders": [0.22]}, {"donor": "O", "B3LYP-D4_lengths_Å": [1.718, 1.719], "ωB97M-V_bond_orders": [1.66, 1.64]}, {"donor": "OH", "B3LYP-D4_lengths_Å": [1.933], "ωB97M-V_bond_orders": [0.74]}], "ωB97M-V_charges_e": {"Mo": 1.85, "C₆H₅O₇": -2.07, "O, on average": -0.67, "OH": -0.44}, "the_ligands'_movable_protons_are_on": {"carboxyl O (like atom 4)": 1}, "most_positive_proton": {"on": "O", "ωB97M-V_charge_e": 0.4, "B3LYP-D4_bond_length_Å": 0.972}, "ωB97M-V_levels_eV": {"highest filled": -9.805, "lowest empty": 0.513}, "ωB97M-V_dipole_D": 3.68, "ωB97M-V_SMD_solvation_energy_kJ_per_mol": -704.0, "B3LYP-D4_zero_point_energy_kJ_per_mol": 361.6, "symmetry_number": 0.5, "searched": {"relaxations by the learned potential": 1848, "constitutions ranked by DFT": 171, "forms that DFT began to relax": 25}, "other_forms": [{"form": "[MoO₂(C₆H₅O₇)(OH)(H₂O)]²⁻", "spin": "singlet", "shape": "octahedral", "donors": {"alcohol O of C₆H₅O₇": 1, "carboxyl O (like atom 2) of C₆H₅O₇": 1, "O": 2, "OH": 1, "H₂O": 1}, "the_ligands'_movable_protons_are_on": {"carboxyl O (like atom 4)": 1}, "free_energy_above_it_with_no_outer_waters_kJ_per_mol": {"ωB97M-V": 35.2, "PBE0-D3(BJ)": 34.9, "r²SCAN-D4": 32.6, "LC-ωPBE-D3(BJ)": 38.7}}], "B3LYP-D4_harmonic_wavenumbers_cm⁻¹": "49 60 78 112 129 141 160 166 177 214 224 243 250 260 276 303 321 338 363 377 390 434 504 543 563 588 614 634 692 720 754 768 826 863 880 902 924 941 954 967 1046 1083 1126 1145 1215 1279 1315 1334 1340 1380 1414 1415 1444 1514 1599 1612 1735 2610 3058 3060 3123 3144 3759", "B3LYP-D4_atoms_Å": "Mo 0.000 0.000 0.000; O -0.940 -1.615 -0.543; C -1.799 -2.311 0.331; C -3.188 -1.647 0.308; C -3.214 -0.148 0.601; O -2.112 0.509 0.607; O -4.318 0.387 0.811; C -1.861 -3.770 -0.178; C -2.937 -4.687 0.382; O -3.095 -4.737 1.691; O -3.615 -5.399 -0.349; C -1.187 -2.201 1.750; O -1.560 -2.978 2.663; O -0.338 -1.278 1.896; H -3.614 -1.786 -0.699; H -3.871 -2.139 1.015; H -0.889 -4.255 0.013; H -2.006 -3.729 -1.264; O 1.636 -0.525 -0.004; O -0.186 0.855 -1.480; O 0.241 1.408 1.302; H -2.484 -4.058 2.164; H -0.603 1.784 1.606", "its_clusters_with_outer_waters": [{"hydrogen_bonds_given_to_the_outer_waters": 1, "hydrogen_bonds_taken_from_them": 9, "ωB97M-V_charge_on_them_e": -0.42, "B3LYP-D4_bonds_to_the_centre_Å": {"alcohol O of C₆H₅O₇": [1.966], "carboxyl O (like atom 4) of C₆H₅O₇": [2.246], "carboxyl O (like atom 2) of C₆H₅O₇": [2.318], "O": [1.718, 1.719], "OH": [1.904]}, "ωB97M-V_chemical_potential_less_that_with_no_outer_waters_kJ_per_mol": -3.3}], "the_first_cluster's_B3LYP-D4_atoms_Å": "Mo 0.000 0.000 0.000; O -0.783 -1.669 -0.683; C -1.443 -2.578 0.164; C -2.912 -2.137 0.322; C -3.097 -0.672 0.680; O -2.060 0.055 0.893; O -4.253 -0.221 0.789; C -1.334 -3.975 -0.493; C -2.325 -5.021 -0.024; O -2.360 -5.302 1.264; O -3.061 -5.616 -0.806; C -0.716 -2.550 1.529; O -0.921 -3.470 2.356; O 0.055 -1.563 1.711; H -3.443 -2.323 -0.624; H -3.423 -2.729 1.096; H -0.319 -4.374 -0.333; H -1.478 -3.841 -1.569; O 1.677 -0.313 -0.214; O -0.458 0.941 -1.362; O 0.190 1.307 1.372; H -1.772 -4.654 1.786; H -0.581 1.864 1.661; O 2.871 0.712 4.065; H 1.983 0.300 4.234; H 3.354 0.669 4.903; O -1.762 2.961 2.352; H -1.949 2.329 3.077; H -2.565 2.908 1.782; O 0.453 4.608 3.021; H 1.182 3.992 2.780; H -0.357 4.116 2.777; O -2.201 -1.619 -3.144; H -1.691 -1.582 -2.309; H -2.679 -2.475 -3.103; O -3.673 -4.082 -3.121; H -3.460 -4.592 -3.918; H -3.446 -4.679 -2.375; O 0.488 -0.555 4.243; H -0.362 -0.062 4.254; H 0.467 -0.971 3.351; O -2.011 0.566 3.739; H -2.037 0.287 2.799; H -2.797 0.171 4.146; O -3.993 2.507 0.785; H -4.847 2.945 0.919; H -4.167 1.531 0.847; O -0.249 -3.166 5.074; H 0.045 -2.233 5.016; H -0.481 -3.362 4.141; O 2.375 2.718 2.191; H 2.660 2.142 2.932; H 1.642 2.197 1.787; O 3.649 -0.816 1.806; H 3.402 -0.283 2.590; H 2.953 -0.635 1.145; O -2.649 2.717 -1.677; H -3.140 2.666 -0.828; H -1.911 2.085 -1.572"}], "run_times": ["a search by a learned potential (OrbMol-v2, with a cheap continuum), with single points by B3LYP-D4 in C-PCM water in PySCF, 2 runs (3 to 14 atoms): 18 to 59 s each on 8 vCPUs (AMD EPYC).", "relaxation of the likeliest forms by B3LYP-D4 in C-PCM water, in PySCF, 3 runs (3 to 5 atoms): 17 to 63 s each on 4 vCPUs (AMD EPYC).", "a search by a learned potential (OrbMol-v2, with a cheap continuum), with single points and forces by B3LYP-D4 in C-PCM water in PySCF (14 atoms): 142 s on 8 vCPUs (AMD EPYC).", "relaxation of the likeliest forms by B3LYP-D4 in C-PCM water, in PySCF, 4 runs (11 to 21 atoms): 102 to 549 s each on 8 vCPUs (AMD EPYC).", "a search by a learned potential (OrbMol-v2, with a cheap continuum and a closed-shell stand-in for the centre), with single points by B3LYP-D4 in C-PCM water in PySCF (11 atoms): 65 s on 8 vCPUs (AMD EPYC).", "a search by a learned potential (OrbMol-v2, with a cheap continuum and a closed-shell stand-in for the centre), with single points and forces by B3LYP-D4 in C-PCM water in PySCF (14 atoms): 167 s on 8 vCPUs (AMD EPYC).", "vibrations by B3LYP-D4 in C-PCM water, in PySCF, 2 runs (3 to 5 atoms): 5 to 63 s each on 4 vCPUs (AMD EPYC).", "def2-TZVPD single points in PySCF, in four functionals in SMD water, and in ωB97M-V also in C-PCM and a vacuum, 9 runs (3 to 21 atoms): 11 to 1,113 s each on 4 vCPUs (AMD EPYC, Intel Xeon).", "a search for forms with more bound waters by a learned potential (OrbMol-v2, with a cheap continuum), with single points by B3LYP-D4 in C-PCM water in PySCF, 2 runs (11 to 26 atoms): 34 to 116 s each on 8 vCPUs (AMD EPYC).", "a search of outer waters by a learned potential (OrbMol-v2, with a cheap continuum), 10 runs (41 to 59 atoms): 584 to 1,247 s each on 32 vCPUs (AMD EPYC, Intel Xeon).", "relaxation with outer waters by B3LYP-D4 in C-PCM water, in PySCF, 12 runs (41 to 57 atoms): 641 to 1,314 s each on 16 vCPUs (AMD EPYC, Intel Xeon).", "a search of outer waters by a learned potential (OrbMol-v2, with a cheap continuum), with a closed-shell stand-in for the centre, 4 runs (41 to 59 atoms): 423 to 1,529 s each on 32 vCPUs (AMD EPYC, Intel Xeon).", "vibrations with outer waters by B3LYP-D4 in C-PCM water, in PySCF, 16 runs (41 to 59 atoms): 1,362 to 3,519 s each on 32 vCPUs (AMD EPYC, Intel Xeon).", "def2-TZVPD single points in PySCF, in three functionals in SMD water, 3 runs (41 atoms): 561 to 827 s each on 16 vCPUs (AMD EPYC, Intel Xeon).", "a search by a learned potential (OrbMol-v2, with a cheap continuum), with single points by B3LYP-D4 in C-PCM water in PySCF, 2 runs (21 to 32 atoms): 308 to 913 s each on 16 vCPUs (AMD EPYC).", "a search by a learned potential (OrbMol-v2, with a cheap continuum), with single points and forces by B3LYP-D4 in C-PCM water in PySCF, 3 runs (21 to 32 atoms): 368 to 1,317 s each on 16 vCPUs (AMD EPYC).", "vibrations by B3LYP-D4 in C-PCM water, in PySCF, 4 runs (21 to 26 atoms): 385 to 1,411 s each on 16 vCPUs (AMD EPYC, Intel Xeon).", "def2-TZVPD single points in PySCF, in three functionals in SMD water, 7 runs (57 to 59 atoms): 830 to 1,167 s each on 32 vCPUs (AMD EPYC, Intel Xeon).", "relaxation of the likeliest forms by B3LYP-D4 in C-PCM water, in PySCF, 5 runs (23 to 26 atoms): 328 to 812 s each on 16 vCPUs (AMD EPYC).", "a search by a learned potential (OrbMol-v2, with a cheap continuum and a closed-shell stand-in for the centre), with single points by B3LYP-D4 in C-PCM water in PySCF (32 atoms): 822 s on 16 vCPUs (AMD EPYC).", "a search by a learned potential (OrbMol-v2, with a cheap continuum and a closed-shell stand-in for the centre), with single points and forces by B3LYP-D4 in C-PCM water in PySCF, 2 runs (32 atoms): 1,292 to 1,392 s each on 16 vCPUs (AMD EPYC).", "def2-TZVPD single points in PySCF, in four functionals in SMD water, and in ωB97M-V also in C-PCM and a vacuum, 8 runs (23 to 26 atoms): 691 to 1,541 s each on 8 vCPUs (AMD EPYC, Intel Xeon).", "relaxation with outer waters by B3LYP-D4 in C-PCM water, in PySCF, 2 runs (59 atoms): 968 to 1,391 s each on 32 vCPUs (AMD EPYC)."]}